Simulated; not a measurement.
{"formula": "Mg2C3", "space_group": "C2/m", "property": "barrier to an ion's migration", "of": {"ion": "Mg", "charge": 2, "mechanism": "vacancy", "path": "the easiest"}, "method": {"name": "r²SCAN in a supercell, on paths from nudged elastic bands in the learned potential PET-MAD", "program": "The DFT code, with UPET 0.3.1 and ASE 3.30 for the paths", "known_error": "For doubly charged ions in crystals without moments we have compared only four barriers with measurements, which plain r²SCAN missed by 0.1 to 0.3 eV, three of them too low."}, "notes": ["The barrier is the least energy, above the lowest form of one isolated vacancy, at which the hops that were found join into an endless path. The energy to make the vacancy, its binding to other defects, and zero-point motion are left out.", "The supercell has 60 atoms and repeats every 9.0 Å, with the crystal's lattice held. The vacancy is made by removing Mg²⁺, against a uniform background charge, so no polaron goes with it.", "The potential's own figures and the size corrections come from structures that the learned potential PET-MAD relaxed and DFT didn't. The potential was trained on r²SCAN, and has no notion of charge.", "Each energy has its own size correction, for the strain between the defect and its periodic copies, which the potential finds in a cell of 300 atoms. By a sum over point charges, the charge's interaction with its copies makes the barrier too high by about 0.8 eV divided by the static permittivity, which wasn't calculated.", "The limiting hop is that of DFT's path, and needn't be the one that sets the potential's own barrier.", "The search follows a limited number of forms and hops, and can miss a lower path.", "Fixed settings of the search for hops, unless a run says otherwise: BFGS relaxes the defect's forms to 0.015 eV/Å or for 150 steps, whichever comes first. Each hop is first relaxed halfway along, in up to 5 of the roomiest ways past the atoms in between. Only hops that may bear on a barrier, and a few more, get a band, by one of those ways. Another way gets one only if its middle lies below that band's top, so a lower way can be missed. A band starts with 5 to 9 images between its ends, and has springs of 1 eV/Å² and the improved tangent. FIRE moves it to 0.3 eV/Å or for 25 steps, and then, with its top image climbing and looser limits for the others, to 0.04 eV/Å or for 80 steps. A band that passes a resting place is split there. A top image that hasn't settled is then moved on its own, by BFGS. A hop is given up if its ends relax to other places, if over 0.12 eV/Å is left on its top image, or if an atom jumps over 2.2 Å between images. In a larger cell BFGS relaxes each form and saddle to 0.01 eV/Å or for 110 steps, with a saddle kept from moving along its unstable mode, or along its band if none is found. It counts as lost there if its fastest atom's distance to one of its 4 nearest neighbours changes by over 0.3 Å. Any band still running 120 minutes into the search is stopped, and so is any relaxation at 180 minutes.", "Fixed settings of the denser bands in PET-MAD: up to 12 hops that still have no saddle, and may decide the easiest path or the barrier that was asked for, get such bands from two starts, and keep the lower. Those have 7 to 35 images between their ends, whatever number the run has set, and springs of 5 eV/Å². FIRE moves them whole for up to 250 steps, and only then do their top images climb, by BFGS. They are given up 220 minutes into the search, and in this potential the search's other two limits on time are 180 minutes longer than usual.", "Fixed settings of DFT's correction of a hop: it takes up to 10 quasi-Newton steps, which start from the potential's force constants and move no atom over 0.2 Å. They end once the next is predicted to change the energy by under 0.02 eV, or 0.06 after the last that is allowed, and that change is added. A saddle whose first forces reach 0.15 eV/Å (rms) is also tested by a step off it, if any step is left.", "The remaining notes are on the crystal's structure and ground state.", "The gap in r²SCAN is typically 20 to 30% too narrow, by our tests."], "caution": "The crystal's structure or ground state is in some doubt; see the notes after the results.", "values": {"barrier_eV": 0.97, "path_crosses_the_crystal": "in the (2 0 −1) plane", "hops_calculated_in_DFT": [{"between": "two Mg sites", "length_Å": 3.03, "saddle_above_the_lowest_form_eV": 0.97}, {"between": "two Mg sites", "length_Å": 3.02, "direction": "along [1 0 −1]", "saddle_above_the_lowest_form_eV": 1.05}, {"between": "two Mg sites", "length_Å": 3.12, "direction": "in the ac plane", "saddle_above_the_lowest_form_eV": 1.06}], "neighbours_of_the_moving_ion": {"at_the_limiting_saddle": "2 C at 2.04 Å and 4 Mg at 2.85 to 2.94 Å", "nearest_other_atom_there": "C at 2.86 Å", "nearest_C_there_had_they_not_moved": "1.73 Å", "nearest_C_when_it_is_on_its_lattice_site": "6 at 2.23 to 2.50 Å"}, "size_correction_in_the_barrier_eV": -0.04, "by_the_learned_potential_alone": {"barrier_eV": 0.88, "energies_along_the_limiting_hop_without_size_correction_eV": [0.0, 0.22, 0.68, 0.98, 0.75, 0.26, 0.01], "limiting_hop_bows_by_Å": 0.0}}, "structure": {"cell": {"a": 4.773, "b": 4.678, "c": 5.012, "beta": 104.31}, "sites": [["Mg", "4i", 0.3083, 0, 0.6984], ["C", "2a", 0, 0, 0], ["C", "4i", 0.1957, 0, 0.2386]], "relaxed_in": "r²SCAN", "starting_structure": "a calculated one from the Materials Cloud three-dimensional crystals database, as copied in the data set Massive Atomic Diversity"}, "ground_state": {"method": "r²SCAN", "program": "dft", "energy_above_hull_meV_per_atom": 112, "magnetic_order": "none"}, "notes_on_the_results": {"notes": ["The path that was followed crosses the crystal along b. With other hops, which only the potential followed here and puts no higher than the limiting one, a path crosses the crystal in the (2 0 −1) plane.", "On the potential's vacancy and saddle, r²SCAN found forces of 0.10 eV/Å (rms). Relaxing them in r²SCAN moved atoms by up to 0.04 Å. That took 1 step for the vacancy and 1 step for the saddle.", "Of 6 candidate hops, the potential has a finished band for 5. With no correction for the cell's size, it has the limiting hop's top at 0.98 eV. The lowest hops that this calculation left to the potential are one of 3.12 Å in the ac plane, with its top at 0.31 eV; one of 3.34 Å along ⟨110⟩, at 1.50 eV. Those with no finished band include one of 3.97 Å, whose roughly relaxed middle lies at 3.26 eV.", "Joining hops into one network in all three directions takes 1.05 eV, by a calculation that rests partly on structures which only the potential relaxed.", "In the supercell the potential has 0.80 eV for the saddle that limits its own easiest path, and on the same structures, with no atom moved, a second potential, PET-OMat, has 0.79 eV.", "The remaining notes are on the crystal's structure and ground state.", "Another structure of this formula, one from the Materials Project in space group Pnnm, lies 53 meV per atom below the crystal."]}, "run_times": {"this_property": ["The learned potential PET-MAD, relaxations and nudged elastic bands for a vacancy's hops, then single points of the smaller cell in PET-OMat (59 atoms, at least 5 paths, minima and saddles relaxed again with 299 atoms): 4.4 min on 16 vCPUs (AMD EPYC).", "The learned potential PET-MAD, finite-difference Hessian to precondition DFT's steps, 4 runs (59 atoms): 34 to 51 s each on 4 vCPUs, summing to 2.6 min.", "r²SCAN single point, 8 runs (59 atoms, 1 k-point, charged cell): 9 to 15 s each on 4 vCPUs (AMD EPYC), summing to 98 s.", "Together these used 87 vCPU-minutes."]}}